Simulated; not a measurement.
{"formula": "NiRh4Pt5", "space_group": "Pmmm", "property": "magnetic ground state among collinear orders", "method": {"name": "r²SCAN", "program": "dft", "known_error": "On metals of V to Ni other than oxides and halides in our tests, it told rightly whether a magnet has a net moment or is an antiferromagnet in 82 of 96, made strong magnets' net moments 14% too large on average, and gave moments to 13 of 22 that have no magnetic order. Its competing phases and elements may have used any of our builds. Put on one zero, their energies agreed within 0.13 meV per atom in nine of ten, but about one magnetic run in fifty ended in another state."}, "notes": ["The moments are spins alone, and a site's is that within a sphere whose radius is about 0.4 of its atom's shortest bond.", "A label such as Rh1 counts that element's sites, in the structure's order.", "The values with spin–orbit coupling rest on a further run, with no atom moved and the spins started along c. All the others leave it out.", "Plain r²SCAN's moments in the antiferromagnetic metals that we tested were about right where the measured ones are large, but 1 to 2 μB too high where those are about 2 μB or less. Plain r²SCAN also gives moments, small or large, to many metals that have no magnetic order.", "The magnetic orders were compared without spin–orbit coupling, which is strong on Rh, and can change which is lowest."], "caution": "Some of these results are doubtful; see the notes after them.", "values": {"magnetic_order": "antiferromagnetic", "kind_of_order_is_decided_in_this_method": false, "net_moment_μB_per_formula_unit": 0.0, "site_moments_μB": {"Ni": [1.01, -1.01], "Rh1": [0.73, -0.73], "Pt2": [0.39, -0.39], "Pt3": [0.17, -0.17]}, "with_spin_orbit": {"sizes_of_spin_moments_μB": {"Ni": 0.97, "Rh": {"from": 0.03, "to": 0.54}, "Pt": {"from": 0.0, "to": 0.32}}}, "without_it_on_the_same_k_points": {"sizes_of_spin_moments_μB": {"Ni": 1.01, "Rh": {"from": 0.05, "to": 0.71}, "Pt": {"from": 0.0, "to": 0.38}}}, "list_of_orders": [{"order": "parallel spins (0.4 to 0.8 μB on Rh)", "energy_meV_per_magnetic_atom": 0}, {"order": "the ground state's order", "energy_meV_per_magnetic_atom": 1.8}, {"order": "spins opposed in half of the Ni–Ni pairs at 2.73 Å, half at 3.85 Å and half of the Rh1–Rh1 pairs at 3.85 Å (0.2 μB on only half of the Rh and 0.1 μB on Pt)", "energy_meV_per_magnetic_atom": 27}]}, "structure": {"cell": {"a": 2.729, "b": 3.842, "c": 13.63}, "sites": [["Ni", "1a", 0, 0, 0], ["Rh", "2q", 0, 0, 0.1961], ["Rh", "2q", 0, 0, 0.3994], ["Pt", "1h", 0.5, 0.5, 0.5], ["Pt", "2t", 0.5, 0.5, 0.0959], ["Pt", "2t", 0.5, 0.5, 0.2968]], "relaxed_in": "r²SCAN", "starting_structure": "a calculated one from the Alexandria database"}, "ground_state": {"method": "r²SCAN", "program": "dft", "energy_above_hull_meV_per_atom": 21}, "notes_on_the_results": {"notes": ["By their coarse meshes of k-points, the list's energies can be several meV off.", "The magnetic order is undecided, since the lowest states are too close to rank with confidence. One of them has a net moment of 4.7 μB per formula unit, and the values are for another. Spins are parallel out to 8.19 Å, and opposed in all of the Rh1–Rh1 pairs at 8.28 Å and in none at 8.55 Å. The spins form (001) layers 2.7 to 8.3 Å apart, three up and three down.", "This is the lowest state found from 39 collinear starts. The list's distances and energies, per magnetic atom, are from rougher runs with fewer k-points, on the structure relaxed from parallel spins. With the two compared states relaxed and with the full k-points, this state lies 2.3 meV per magnetic atom below parallel spins. The list leaves out further states, from +30 up. The atoms that count as magnetic here are all of the Ni and half of the Rh."]}}